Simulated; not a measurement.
{"formula": "NaV2Br6", "space_group": "C2/m", "property": "magnetic ground state among collinear orders", "method": {"name": "r²SCAN+U+rVV10 (U = 1 eV on V)", "program": "dft", "known_error": "On oxides and halides with a U in our tests, it told rightly whether a magnet has a net moment or is an antiferromagnet in 158 of 184, missed measured ordered moments by 0.3 μB on average, and gave an order to 10 of 11 that really have none. Its competing phases and elements may have used any of our builds. Put on one zero, their energies agreed within 0.13 meV per atom in nine of ten, but about one magnetic run in fifty ended in another state."}, "notes": ["The moments are spins alone, and a site's is that within a sphere whose radius is about 0.4 of its atom's shortest bond.", "The polarisation is averaged over about 0.1 eV.", "With a U, an order of the d orbitals can distort a crystal far more than it really does."], "caution": "Some of these results are doubtful; see the notes after them.", "structure": {"cell": {"a": 6.588, "b": 11.518, "c": 6.359, "beta": 90.18}, "sites": [["Na", "2a", 0, 0, 0], ["V", "4h", 0, 0.3343, 0.5], ["Br", "4i", 0.3624, 0, 0.2667], ["Br", "8j", 0.179, 0.179, 0.7314]], "relaxed_in": "r²SCAN+U+rVV10 (U = 1 eV on V)", "starting_structure": "a calculated one from the Alexandria database"}, "values": {"magnetic_order": "ferromagnetic", "kind_of_order_is_decided_in_this_method": false, "net_moment_μB_per_formula_unit": 5.0, "magnetisation_T": 0.24, "site_moments_μB": {"V": 2.25}, "spin_polarisation_at_fermi_level_percent": 100, "whole_band_gap_of_the_insulating_spin_eV": 4.28, "list_of_orders": [{"order": "parallel spins", "energy_meV_per_magnetic_atom": 0}, {"order": "spins opposed in none of the V–V pairs at 3.82 Å and all at 6.36 Å", "energy_meV_per_magnetic_atom": 2.8}, {"order": "spins opposed in 1/3 of the V–V pairs at 3.82 Å and none at 6.36 Å", "energy_meV_per_magnetic_atom": 9.9}, {"order": "spins opposed in 1/3 of the V–V pairs at 3.82 Å and all at 6.36 Å", "energy_meV_per_magnetic_atom": 11.1}, {"order": "spins opposed in all of the V–V pairs at 3.82 Å and all at 6.36 Å", "energy_meV_per_magnetic_atom": 49}]}, "ground_state": {"method": "r²SCAN+U+rVV10", "program": "dft", "energy_above_hull_meV_per_atom": 23}, "notes_on_the_results": {"notes": ["By their coarse meshes of k-points, the list's energies can be several meV off.", "The crystal's structure is within 0.1 Å of space group P-31m.", "The crystal's relaxation began in space group P-31m with 9 atoms in the primitive cell, and didn't keep that symmetry.", "The magnetic order is undecided, since the lowest states are too close to rank with confidence. One of them has opposed spins and no net moment, and the values are for another.", "This is the lowest state found from 13 collinear starts. The list's distances and energies, per V, are from rougher runs with fewer k-points, on the structure relaxed from parallel spins. With the two compared states relaxed and with the full k-points, the best other state lies 2.6 meV per V higher. The list leaves out further states, from +14.2 up.", "The electrons with a U may settle in several states, and this is the lowest that a search found in this cell. The orbitals with a U have less symmetry than the starting structure, and the atoms were free to follow. A run that starts from free atoms' orbitals, with high parallel spins, ends instead in another metallic state. That lies 15 meV per atom above the lowest state that a search of the orbitals finds, with both on a starting guess that a learned potential had relaxed and DFT hadn't.", "It is a half-metal, with its gap in the minority spin.", "The crystal comes out as a metal with its U, which suits insulators: a U favours moments, and an order of charges or orbitals that would open a gap can be missed."]}}